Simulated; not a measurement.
{"property": "adsorption energy", "adsorbate": "SiMe3Cl", "adsorbate_name": "chlorotrimethylsilane", "adsorbate_formula": "C3H9ClSi", "surface": "bare TiN(100)", "series": ["Adsorption of trimethylsilyl compounds, Me3SiX, on bare TiN(100), changing the group X", "Adsorption of the methylchlorosilanes on bare TiN(100), changing the number of Cl", "Adsorption of SiMe3Cl on the bare (100) faces of cubic nitrides and carbides, changing the compound", "Adsorption of SiMe3Cl on the metals, nitrides and oxides that meet in selective deposition, changing the surface"], "definition": "The energy of the slab with one adsorbate, less those of the relaxed clean slab and the free adsorbate, so that a negative one means binding. It has no zero-point, thermal or spin–orbit term.", "method": "Plane-wave PAW DFT, with a dipole correction and Gaussian smearing of 0.2 eV, extrapolated to none. r²SCAN+rVV10 relaxed the slabs at a cutoff of 570 eV with a shifted 2×2 mesh, and their energies are single points with a Γ-centred 3×3 mesh. rev-vdW-DF2 and vdW-DF2 each relaxed the lowest structure and its references again, with no search of its own (so a looser form may be lower in it) and with the slab scaled to its own lattice, at 510 eV (570 for vdW-DF2). The free adsorbate is in a box, at Γ with 0.01 eV of smearing, relaxed from a conformer that the learned potential OrbMol chose. The DFT code's cutoffs are the middle of a smooth edge, and its single points have its search for lower electronic states. The slab's runs have no spin.", "slab": "The slab was cut from the bulk crystal, with 4 atomic layers. The lowest 2 are held at the bulk's places. Its cell has 52 Ti and 52 N, and one adsorbate on one side, which is 0.86 per nm².", "search": "The learned potential PET-MAD with D3 and another learned potential proposed poses from 240 starts and 48 further moves. DFT took a few steps in 13 trials, and went on to relax 7. The search was for the whole molecule, and didn't look for its reactions, whose products may lie much lower. Starts were put in contact, so a barrier may lie between the gas and a structure here.", "known_errors": "Against 5 measured energies of small molecules on RuO₂, IrO₂ and TiN, r²SCAN+rVV10 failed our check. It missed them by 0.47 eV on average (41% of their mean), mostly binding too strongly. The other methods' errors in the energies were 31% in rev-vdW-DF2, 17% in vdW-DF2 and 36% in RPBE. None of those adsorbates had Cl or Si. Against the RPA on its own structures, on Cu, Ru, Mo and TiN, r²SCAN+rVV10 bound molecules more strongly by 0.42 eV on average (44%, in 38 cases), and atoms and radicals by 0.45 eV (12%, in 17). rev-vdW-DF2 did so by 21% and 13%. In 70 random cases, two searches that were at least as thorough as this one differed by over 0.05 eV in five (by up to 1.2 eV, or about 50%), and in a sixth only one of them found a minimum with the molecule whole. So a lower structure is missed in a few per cent or more. In 25 cases, 1.3 to 2 times the area moved the energy by 0.02 eV on average (1%), and 0.19 at most. On ten metallic faces two more held layers moved CO's and O's energies by 0.06 eV on average (2%), and by 0.13 at most. ", "adsorption_energy_eV": {"r²SCAN+rVV10": -0.7, "rev-vdW-DF2": -0.58, "vdW-DF2": -0.51}, "agreement": "The 3 functionals agree on the sign. They span 0.19 eV, or 27% of r²SCAN+rVV10's value.", "lower_product_from_another_start": {"about": "So in r²SCAN+rVV10 the whole adsorbate is at best metastable. The barrier to this wasn't calculated and may be high, and other products may lie lower.", "binding": "It is split into C3H9Si (bonded to the surface's N and Ti) and Cl (bonded to the surface's Ti). Within the adsorbate 1 Si–Cl bond opened.", "energy_from_the_same_zero_eV": {"r²SCAN+rVV10": -1.43, "rev-vdW-DF2": -1.12, "vdW-DF2": -0.92}}, "log10_of_the_desorption_rate_per_s": {"about": "Only an estimate, which takes the binding energy for the barrier. Its prefactor of 1e16 per second is assumed, and could be off by two or three powers of ten. Each 0.1 eV of error in the energy is about another, and r²SCAN+rVV10 mostly binds too strongly, so the true rate is probably higher, and may lie outside the range. A reaction may come first.", "150 °C": {"r²SCAN+rVV10": 8, "range_over_the_functionals": [8, 10]}, "300 °C": {"r²SCAN+rVV10": 10, "range_over_the_functionals": [10, 12]}}, "in_r²SCAN+rVV10": {"geometry": {"about": "A bond here is a distance within 0.4 Å of the sum of two covalent radii, or 0.3 Å with H.", "binding": "Its Cl is bonded to 1 Ti of the surface.", "bonds_to_the_surface": {"adsorbate Cl (which had bonds to 1 Si) to surface Ti (which had 5 N among its neighbours)": {"ang": [2.8], "bond_index_ICOBI": [0.17]}}, "height_of_its_lowest_Cl_over_the_outermost_N_and_Ti_ang": 2.76, "its_most_changed_bonds_free_and_adsorbed_ang": {"Si–Cl": [[2.081, 2.107]]}, "largest_move_in_the_slab_but_for_H_ang": {"Ti": 0.05}, "shortest_distance_to_its_periodic_images_ang": 6.36}, "parts_of_the_energy_eV": {"straining_the_slab": 0.03, "straining_the_adsorbate": 0.06, "between_its_periodic_images_without_the_slab": 0.0, "joining_the_two_in_those_shapes": -0.79}, "rVV10's_term_within_the_whole_eV": -0.43, "bader_charges_e": {"net_on_the_adsorbate's_atoms": -0.05, "at_its_closest_bonds_before_and_after": {"adsorbate Cl (which had bonds to 1 Si)": [-0.81, -0.81], "surface Ti (which had 5 N among its neighbours)": [1.84, 1.85]}}, "dipole_of_the_free_adsorbate_debye": 2.26, "work_function_clean_and_covered_eV": [2.78, 2.17], "d_band_centre_of_the_clean_site_from_the_fermi_level_eV": {"Ti": 0.83}, "other_relaxed_structures": [{"binding": "Its Cl is bonded to 1 Ti of the surface.", "closest_bonds": ["adsorbate Cl (which had bonds to 1 Si) to surface Ti (which had 5 N among its neighbours), 2.83 Å"], "energy_from_the_same_zero_eV": -0.64}], "structure": {"about": "In Å, from the slab's nearest atom, with z along the outward normal.", "cell_ang": [[10.77, 0.0, 0.0], [0.0, 10.77, 0.0], [0.0, 0.0, 27.0]], "adsorbate": ["Si 0.89 -1.53 3.84", "C 1.35 -1.18 5.60", "H 0.45 -1.10 6.22", "H 1.97 -1.98 6.02", "H 1.90 -0.25 5.69", "C 0.00 -3.15 3.67", "H -0.93 -3.14 4.23", "H -0.25 -3.36 2.62", "H 0.61 -3.98 4.04", "C -0.05 -0.11 3.08", "H -0.78 -0.46 2.35", "H -0.60 0.45 3.84", "H 0.64 0.60 2.60", "Cl 2.73 -1.70 2.83"], "nearest_atoms_of_the_slab": ["Ti 0.00 0.00 0.00", "N -2.08 -0.42 0.14", "Ti 2.49 -1.66 0.04", "N 2.07 0.42 0.14", "N 0.41 -2.08 0.15", "N -1.24 -4.56 0.15", "Ti 0.83 -4.15 -0.01", "N -0.42 2.07 0.14", "Ti -1.66 -2.49 -0.02", "N 4.57 -1.25 0.13", "Ti 1.66 2.49 -0.01", "N 2.90 -3.74 0.13", "Ti -2.49 1.65 -0.01"]}}, "as_the_other_functionals_relaxed_it": {"rev-vdW-DF2": {"lattice_longer_by_percent": 0.1, "bond_from_its_Cl_to_Ti_ang": 2.82}, "vdW-DF2": {"lattice_longer_by_percent": 2.5, "bond_from_its_Cl_to_Ti_ang": 2.98}}, "orbital_levels_from_the_vacuum_eV": {"about": "An empty level within 1.2 eV of the vacuum is left out.", "r²SCAN+rVV10": {"free_adsorbate": {"highest_filled": -7.3}}}, "runs_below": "They are those on the slab with its adsorbate, and any that ran out of memory. The references' had like inputs, and are left out with their warnings. The first steps were stopped after six on purpose, which the DFT code can call a failure.", "run_times": ["relaxations with a learned potential, and not DFT (118 atoms): 38 s on one shared H100.", "search for poses with the learned potential PET-MAD-S 1.6.0 and D3 (118 atoms): 986 s on 16 vCPUs (AMD EPYC).", "r²SCAN+rVV10 first steps from several poses in the DFT code, 4 runs (118 atoms): 382 to 959 s each on 8 vCPUs (AMD EPYC).", "r²SCAN+rVV10 relaxation, 6 runs (118 atoms): 87 to 427 s each on 8 vCPUs (AMD EPYC).", "r²SCAN+rVV10 single point, 3 runs (118 atoms): 184 to 360 s each on 16 vCPUs (AMD EPYC).", "run in the DFT code that needed more memory: 362 s on 8 vCPUs (AMD EPYC).", "rev-vdW-DF2 relaxation, 2 runs (118 atoms): 224 to 486 s each on 8 vCPUs (AMD EPYC).", "rev-vdW-DF2 single point, 2 runs (118 atoms): 59 to 90 s each on 16 vCPUs (AMD EPYC).", "vdW-DF2 relaxation, 2 runs (118 atoms): 202 to 915 s each on 8 vCPUs (AMD EPYC, Intel Xeon).", "vdW-DF2 single point, 2 runs (118 atoms): 74 to 97 s each on 16 vCPUs (AMD EPYC)."]}